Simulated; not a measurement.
{"step": "Mo(PhEt)2* → Mo(cyclo[C(CHCH3)CHCHCHCHCH])(PhEt)* + H*", "covered_by": "NH*, 8 in the cell, or 4.6 a nm²", "abbreviations": {"PhEt": "ethylbenzene, C8H10"}, "face": "Mo(110)", "about": "Part of a network of reactions for the thermal atomic layer deposition of Mo on itself. The slab was cut from the crystal at rev-vdW-DF2's lattice (a = 3.149 Å), and is 6.7 Å thick, with its lowest 50% of atoms held. In rev-vdW-DF2's tests of this slab with Cl, CO and an adatom, a finer k-mesh than the energies' moved an energy of adsorption by up to 0.03 eV (1.5%), a wider cell (where the site was the same) by 0.02 eV (0.8%), and more held layers by 0.02 eV (0.9%), where the percentages are of those energies' mean size. ", "method": "Plane-wave PAW DFT in our DFT code. rev-vdW-DF2 made the structures and vibrations, from starts that learned potentials proposed, and r²SCAN+rVV10, optB88-vdW and RPBE are single points on those structures. optB88-vdW is close kin to rev-vdW-DF2, so their agreement shows little. RPBE has no dispersion, so it binds large fragments too weakly, to the slab and to each other. A star marks what is adsorbed. Energies are electronic, with no zero-point energy unless they say so. PET-MAD ran with D3 dispersion. The slab is Mo100, with its lowest 50 atoms held, in a cell of 1.75 nm² by 25 Å, with a dipole correction. Its k-mesh is 2×2 shifted for structures and 3×3 for energies, which are extrapolated from a Gaussian smearing of 0.2 eV. Each energy had a search for lower electronic states. rev-vdW-DF2's also tested for a magnet, and the other methods have spin only where it found one. In a bond or a structure the slab's atoms are marked (s) and the layer's (l), and z is from the slab's highest atom under the layer alone. Atoms count as bonded within 1.22 times the sum of their covalent radii plus 0.1 Å, and hollows of different stacking aren't told apart. Wavenumbers are with the slab held still, so by the reduced mass the stretch of a bond to one of its atoms is too low, by up to about half where that atom is much the lighter. The layer is held still too, so the stretch of a heavy atom's bond to one of its light atoms can be several times too low. The layer's copies are spectators, and whatever the equation names is added to them. Every structure has that same count, which stay whole on the slab but are arranged anew, and its energy is taken against the layer alone, as its own search arranged it, which needn't be the lowest way. What is added can squeeze the spectators into the rest of a small cell, which can cost more than on a wide face at this coverage. Only a metal atom that is added, bare or in a complex, may bond to spectators, and not if one of its ligands is their like. Any other bond to one counts as another species, and so as another step. Whether such a layer would form, or last at a process's temperature, isn't tested here. Each reactant and product is at its lowest found, in a cell of its own with the whole layer. But Mo(PhEt)2* was sought by landing the free molecule, so a lower form may lie behind a barrier. A path may pass through such a form, and the values still count from the given one.", "the_layer_alone_in_rev-vdW-DF2": {"copies_by_their_bonds": {"N to 3 Mo": 6, "N to 4 Mo": 2}}, "search": "The learned potential PET-MAD began 18 scans and 40 guesses with the bonds half made, tried tops in 64 further arrangements of the spectators, and refined the lowest. Another search began from a low pose of Mo(PhEt)2* that DFT had relaxed, and DFT also tried pulling that apart. DFT tried only the lowest few paths, and a lower one may exist. Moves between sites, of the spectators too, are taken to be faster than the step.", "known_errors": ["Against 15 barriers of small molecules on Ru, Rh, Ir and NiAl, derived from measurements (three are those of functionals that match molecular beams, one of them RPBE), the mean absolute error was 0.41 eV (46% of the mean size) in rev-vdW-DF2, 0.50 (55%) in r²SCAN+rVV10, 0.35 (39%) in optB88-vdW and 0.16 (18%) in RPBE. On average rev-vdW-DF2 put the 7 from the gas 0.56 eV (77%) too low, the 5 splittings on the surface 0.29 eV (31%) too low and the 3 recombinations 0.28 eV (22%) too high. In rev-vdW-DF2, 29 differences between them of over 0.2 eV (0.87 on average) were 58% off, and 86% had the right sign. So rev-vdW-DF2 missed our pass mark (0.2 eV and 25%, with differences under 50% off and 85% right in sign). RPBE met it. Trends between faces are barely tested. No measured case had a halogen, a precursor or a large ligand, or was on Mo or a silicide.", "In all 26 whole reactions that were checked against tabulated enthalpies (of metal halides, carbonyls and RuO₄), all four methods put the way from the gaseous precursor to the film too far uphill, by a mean 1.6 to 1.9 eV a molecule (47% to 57% of the mean size). Their spread doesn't show this error, and how it's shared among the steps is unknown.", "That check is of clean faces. Among spectators only two values were checked, water's binding among O on Ru and CO's barrier to burning among O on Rh (with 0.44 of a layer, against the measured 0.5), and the mean absolute error was 0.18 eV (20% of the mean size) in rev-vdW-DF2, 0.33 (37%) in r²SCAN+rVV10, 0.18 (21%) in optB88-vdW and 0.27 (30%) in RPBE. These are too few for a pass.", "A lower arrangement may exist. A fragment that is no step's reactant has seldom had such a start.", "Of 161 random states and tops on covered faces, a search twice as long from another seed found one lower by over 0.1 eV for 29 (18%), by 1.12 eV at most, and only a higher one for 25. It found one for 1 of the 2 that had none.", "In 14 random cases with no spin in the narrower cells, VASP's r²SCAN+rVV10 gave the saddles' heights over their two ends within 0.008 eV of this program's on average (1.0% of their mean size), and 0.04 eV at worst."], "outcome": "The top is a saddle that was converged on DFT's forces, with a negative curvature along its mode. DFT relaxations from its two sides gave the structures before and after it. Those could stop at 0.05 eV/Å, so either may be a shelf and no true minimum.", "top_above_the_reactants_eV": {"covered": {"rev-vdW-DF2": 0.41, "r²SCAN+rVV10": 0.37, "optB88-vdW": 0.47, "RPBE": 0.47, "range": "0.10 eV, 23% of their mean size (0.10 eV without RPBE)"}, "clean": {"rev-vdW-DF2": 0.38, "r²SCAN+rVV10": 0.4, "optB88-vdW": 0.44, "RPBE": 0.46}}, "top_above_the_free_molecule_eV": {"covered": {"rev-vdW-DF2": -0.99, "r²SCAN+rVV10": -1.19, "optB88-vdW": -0.87, "RPBE": 1.63, "range": "2.82 eV, 241% of their mean size (0.32 eV without RPBE)", "signs": "differ, but only by RPBE's"}, "clean": {"rev-vdW-DF2": -1.82, "r²SCAN+rVV10": -2.12, "optB88-vdW": -1.66, "RPBE": 0.68}}, "rise_of_the_top_from_the_clean_face_eV": {"rev-vdW-DF2": 0.83, "r²SCAN+rVV10": 0.93, "optB88-vdW": 0.8, "RPBE": 0.95, "range": "0.15 eV, 17% of their mean size (0.13 eV without RPBE)", "signs": "agree"}, "rates": {"about": "By transition-state theory, at kT/h over the highest in free energy of the top and the two sides, with no tunnelling, diffusion or count of equivalent paths. Where two fragments meet, a constant is per site, and is to be multiplied by both coverages. The adsorbate's atoms vibrate harmonically on a rigid slab, with imaginary modes and those under 50 cm⁻¹ raised to that, which understates the entropy of what is loosely bound. They leave out the layer's own vibrations and the entropy of its arrangements. The products apart have no energy here, so no rise to them is counted.", "°C": [200, 300, 400], "forward": {"rev-vdW-DF2_zero_point_change_to_the_top_eV": -0.15, "rev-vdW-DF2_prefactor_over_the_top_at_300_°C_per_s": "1.2e+13", "log10_rate_constant_per_s": {"rev-vdW-DF2": [10.2, 10.8, 11.2], "r²SCAN+rVV10": [10.6, 11.1, 11.5], "optB88-vdW": [9.5, 10.2, 10.7], "RPBE": [9.6, 10.3, 10.8], "range": [1.1, 0.9, 0.8], "range_without_RPBE": [1.1, 0.9, 0.8]}}, "from_the_gas": {"about": "Of an ideal gas that is trapped at every collision, and then either leaves or takes this step, on 15 sites a nm². It assumes a free way to where the path begins, which may be a ready hole in the layer, so the real chance may be orders of magnitude lower.", "collisions_per_site_and_s_at_10_Pa": [4600.0, 4200.0, 3900.0], "log10_chance_per_collision_if_the_way_in_is_free": {"rev-vdW-DF2": [0.0, 0.0, 0.0], "r²SCAN+rVV10": [0.0, 0.0, 0.0], "optB88-vdW": [0.0, 0.0, 0.0], "RPBE": [-20.6, -17.8, -15.8], "range": [20.6, 17.8, 15.8], "range_without_RPBE": [0.0, 0.0, 0.0]}}}, "in_rev-vdW-DF2": {"apart": {"Mo(PhEt)2*": "C to 1 Mo (×3); C to 3 Mo; C to 2 Mo"}, "along_the_path": {"before": {"eV_against_the_top_on_the_structures_mesh": -0.17, "parting_C24–H26_Å": 1.14, "bonded": "H to 1 Mo; C to 1 Mo (×3); C to 2 Mo (×2)"}, "top": {"eV_against_the_top_on_the_structures_mesh": 0.0, "parting_C24–H26_Å": 1.45, "bonded": "C to 1 Mo (×5); H to 1 Mo; C to 2 Mo (×2)"}, "after": {"eV_against_the_top_on_the_structures_mesh": -0.52, "parting_C24–H26_Å": 2.31, "bonded": "C to 1 Mo (×5); H to 3 Mo; C to 2 Mo (×2)"}}, "at_the_top": {"bonds_to_the_slab_Å": {"C24–Mo(s)": [2.43], "H26–Mo(s)": [1.83], "C27–Mo(s)": [2.54], "C28–Mo(s)": [2.32], "C30–Mo(s)": [2.56, 2.69], "C32–Mo(s)": [2.28], "C34–Mo(s)": [2.49, 2.69], "C36–Mo(s)": [2.31]}, "own_bonds_Å": {"C2–C6": 1.53, "Mo1–C9": 2.24, "C6–C9": 1.51, "Mo1–C10": 2.25, "C9–C10": 1.43, "Mo1–C12": 2.24, "C10–C12": 1.43, "Mo1–C14": 2.27, "C12–C14": 1.43, "Mo1–C16": 2.26, "C14–C16": 1.42, "Mo1–C18": 2.25, "C9–C18": 1.43, "C16–C18": 1.43, "C20–C24": 1.52, "Mo1–C27": 2.5, "C24–C27": 1.47, "Mo1–C28": 2.34, "C27–C28": 1.48, "Mo1–C30": 2.34, "C28–C30": 1.46, "Mo1–C32": 2.24, "C30–C32": 1.47, "Mo1–C34": 2.39, "C32–C34": 1.47, "Mo1–C36": 2.32, "C27–C36": 1.48, "C34–C36": 1.47}, "bader_charge_e": -0.99, "bader_charges_e": {"Mo1": 1.1, "C2": 0.03, "C6": 0.07, "C9": -0.11, "C10": -0.14, "C12": -0.13, "C14": -0.13, "C16": -0.13, "C18": -0.14, "C20": 0.02, "C24": -0.09, "C27": -0.17, "C28": -0.29, "C30": -0.24, "C32": -0.31, "C34": -0.25, "C36": -0.3}, "work_function_eV": {"the_layer_alone": 3.69, "with_it": 3.36}, "wavenumbers_cm-1": "875i 35 42 42 72 78 85 96 98 145 152 160 175 215 226 231 243 252 264 286 329 351 365 376 386 397 419 423 457 479 496 514 522 531 563 588 608 623 636 649 710 737 758 770 780 791 806 808 826 856 868 919 928 943 954 972 979 998 1010 1033 1048 1058 1061 1070 1103 1105 1116 1150 1168 1204 1240 1263 1265 1270 1318 1319 1324 1333 1346 1359 1361 1375 1389 1413 1420 1422 1434 1435 1444 1453 1458 1709 2898 2912 2938 2940 2953 2966 2983 2985 2998 3010 3031 3038 3053 3060 3067 3076 3084 3091 3096", "to_the_nearest_spectators_Å": ["H25–H(l) 2.54", "H5–H(l) 2.61", "H31–N(l) 2.71"], "structure_Å": "Mo1 0.00 0.00 4.00; C2 -3.90 0.29 4.56; H3 -4.02 -0.72 4.98; H4 -3.57 0.18 3.52; H5 -4.89 0.77 4.56; C6 -2.91 1.14 5.38; H7 -3.34 1.30 6.39; H8 -2.84 2.14 4.93; C9 -1.52 0.58 5.54; C10 -0.41 1.49 5.63; H11 -0.59 2.56 5.51; C12 0.92 1.01 5.78; H13 1.76 1.71 5.79; C14 1.16 -0.40 5.91; H15 2.19 -0.77 5.99; C16 0.07 -1.30 5.84; H17 0.25 -2.38 5.88; C18 -1.26 -0.82 5.66; H19 -2.08 -1.54 5.59; C20 2.41 -3.02 3.18; H21 1.70 -3.71 2.70; H22 3.38 -3.54 3.24; H23 2.06 -2.79 4.20; C24 2.56 -1.74 2.37; H25 3.34 -1.08 2.78; H26 3.45 -2.28 1.36; C27 1.35 -0.95 2.11; C28 1.45 0.53 2.24; H29 2.39 0.97 2.57; C30 0.27 1.38 2.12; H31 0.37 2.43 2.38; C32 -1.07 0.78 2.19; H33 -1.94 1.40 2.40; C34 -1.19 -0.68 2.04; H35 -2.16 -1.12 2.31; C36 -0.01 -1.52 2.25; H37 -0.14 -2.55 2.57; Mo(s) 2.46 -1.68 -0.06; Mo(s) 1.54 0.92 -0.05; Mo(s) -1.23 0.96 -0.08; Mo(s) -0.28 -1.71 -0.04; H(l) 5.55 0.05 2.27; H(l) -5.23 1.91 2.24; N(l) -0.83 4.55 1.18"}}, "notes": ["In RPBE the reactant lies above the free molecule at this structure, so barriers and rates from that state mean little there."], "doubts": ["The barrier to getting through the layer from the gas has no estimate here, and may be what limits this step."], "run_times": ["a search for a fragment's layers with the learned potential PET-MAD (158 atoms): 1,638 s on 16 vCPUs (AMD EPYC).", "anneals by molecular dynamics, and relaxations with a learned potential, and not DFT (116 atoms): 90 s on one shared H100.", "relaxations with a learned potential, and not DFT (116 atoms): 1 s on one shared H100.", "rev-vdW-DF2 relaxation of a slab in our DFT code, 4 runs (116 atoms): 128 to 155 s each on 16 vCPUs (AMD EPYC).", "rev-vdW-DF2 single point on a slab in our DFT code, with a search for lower electronic states, 3 runs (116 atoms): 83 to 622 s each on 16 vCPUs (AMD EPYC).", "a search for a fragment's poses with the learned potential PET-MAD (137 atoms): 719 s on 16 vCPUs (AMD EPYC).", "a search for a step's saddles with the learned potential PET-MAD, 3 runs (137 to 153 atoms): 713 to 2,385 s each on 16 vCPUs (AMD EPYC).", "a search for a fragment's poses among spectators with the learned potential PET-MAD (153 atoms): 634 s on 16 vCPUs (AMD EPYC).", "rev-vdW-DF2 search for a saddle and its ends in our DFT code, with the learned potential PET-MAD choosing the steps, 3 runs (153 atoms): 2,732 to 5,502 s each on 16 vCPUs (AMD EPYC, Intel Xeon).", "r²SCAN+rVV10 single point on a slab in our DFT code, with a search for lower electronic states, 2 runs (116 to 153 atoms): 386 to 517 s each on 16 vCPUs (AMD EPYC, Intel Xeon).", "optB88-vdW single point on a slab in our DFT code, with a search for lower electronic states, 2 runs (116 to 153 atoms): 137 to 300 s each on 16 vCPUs (AMD EPYC, Intel Xeon).", "RPBE single point on a slab in our DFT code, with a search for lower electronic states, 2 runs (116 to 153 atoms): 105 to 137 s each on 16 vCPUs (AMD EPYC).", "a run of our DFT code that needed more memory (153 atoms): 473 s on 16 vCPUs (Intel Xeon).", "rev-vdW-DF2 single point on a slab in our DFT code, with a search for lower electronic states (153 atoms): 385 s on 32 vCPUs (AMD EPYC).", "rev-vdW-DF2 force constants of an adsorbate by finite differences in our DFT code, 7 runs (153 atoms): 1,107 to 4,271 s each on 16 vCPUs (AMD EPYC, Intel Xeon)."]}